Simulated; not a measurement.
{"series": "Scattering at NiAl(111), ending in Al, with one point defect in a cell", "what_changes": "the defect", "about": "These values are gathered from the members' own records, and the series may have further members that aren't given here. A pair of members is compared in the methods that have both. The methods disagree on it if two put it in opposite orders, each by more than any stated margin, and it's otherwise too close to tell if one is within that margin. Signs are counted likewise. A percentage is null where the mean size is within the margin. Agreement between methods doesn't show that they're right.", "quantities": [{"quantity": "drift_lost", "methods_and_checks": ["Plane-wave PAW DFT in the DFT code gave the probabilities with which the face reflects each Bloch state at the Fermi level of a half-infinite crystal into each other one. Boltzmann's equation then gave what that costs a current along the face, with the crystal's own band velocities and one mean free path for all states. Nothing is fitted. Structures were relaxed in r²SCAN (with rVV10 under a sheet), in cells about 1 nm wide, but for steps and ordered layers. A learned potential first relaxed any defects and roughness, and annealed or melted any cover that was laid at random, which may have ordered. All methods share those structures. Faces and their endings were chosen by their geometry, and not by their energies. drift_lost is 0 for a face that keeps every electron's velocity along it, and 1 for a diffuse one, and it passes 1 where electrons are turned back. One minus it is the specularity that gives a thick film the same resistivity under Fuchs' boundary condition on this crystal's own Fermi surface. That isn't the one that the free-electron formula would fit, nor the share that keeps its wavevector. The added resistivity times the thickness is for one such face on a film that is much thicker than the mean free path, and doesn't depend on that path. Both are means over the current's directions in the face, unless one is named. A point defect's cross-section is the rise in drift_lost over the flat bare face's, times the area for each defect. The atoms are frozen. Left out are roughness on scales beyond the cell, any conduction by surface states or by a covering layer itself, collisions while an electron lingers at the face, and a thin film's own quantised bands. This method missed its lab check. The main method differed from 14 measured rises in resistivity of thin single-crystal films, of 6 elemental metals, by a factor of 1.8 on average (all too low), with a guessed roughness or cover and the other face diffuse. In the one magnet it was over fourfold too low. It differed from 12 measured effects of covering or roughening a face by a factor of 2.0 on average, and on differences between one metal's covers did hardly better than predicting none. Nearly all of those measurements are from one laboratory. No compound has a firm check. Earlier calculations of scattering at faces missed too. For adsorbates in eight small cells, a cutoff of 570 eV, a thicker slab and a denser self-consistent mesh each moved drift_lost by at most 1.5%, four times the summed k-points by at most 3% (but one bare face's by 7%), and a deeper and finer relaxation by at most 6%. Cells 1.5 times as wide moved it by at most 3% for four rough faces and by +13% for an oxidised one, and raised four lone adsorbates' cross-sections by 0 to 23%. A smearing of 0.2 eV can itself change a face's reflections. Quantum wave packets, in tight-binding models fitted to DFT, were run on wide unrelaxed films 4 to 10 nm thick, with a lifetime of 15 fs. Their rise over the bulk's resistivity was the following multiple of this model's for the same finite film: 1.07 to 1.4 for rough Cu(111) and Cu(100), 1.4 to 1.6 for rough Rh(111), 1.6 to 2.4 for rough Mo(100), 0.8 to 0.9 for flat Cu(111), 1.2 to 1.3 for flat Rh(111), and 1.6 to 1.9 for flat Mo(100). On flat Cu(100) they gave a rise of 2 to 4%, where this model gives under 0.5%."], "members": [{"member": "flat and bare", "r²SCAN": 0.775, "PBEsol": 0.765, "LAK": 0.778}, {"member": "one adsorbed C in the cell", "note": "It has one in each 128 Å².", "r²SCAN": 0.84, "PBEsol": 0.827, "LAK": 0.844}, {"member": "one adsorbed Cl in the cell", "note": "It has one in each 128 Å².", "r²SCAN": 0.732, "PBEsol": 0.718, "LAK": 0.741}, {"member": "one adsorbed F in the cell", "note": "It has one in each 128 Å².", "r²SCAN": 0.739, "PBEsol": 0.726, "LAK": 0.748}, {"member": "one adsorbed H in the cell", "note": "It has one in each 128 Å².", "r²SCAN": 0.757, "PBEsol": 0.745, "LAK": 0.761}, {"member": "one adsorbed N in the cell", "note": "It has one in each 128 Å².", "r²SCAN": 0.837, "PBEsol": 0.829, "LAK": 0.837}, {"member": "one adsorbed O in the cell", "note": "It has one in each 128 Å².", "r²SCAN": 0.798, "PBEsol": 0.789, "LAK": 0.802}], "agreement": {"margin": 0.02, "all methods": {"on_each_member's_sign": {"agree": 7, "disagree": 0}, "on_each_pair's_order": {"agree": 16, "disagree": 0, "too_close_to_tell": 5}}, "PBEsol against r²SCAN": {"on_each_member's_sign": {"agree": 7, "disagree": 0}, "on_each_pair's_order": {"agree": 17, "disagree": 0, "too_close_to_tell": 4}, "mean_difference": -0.0113, "mean_absolute_difference_as_percent_of_the_mean_size": 1.4, "mean_absolute_difference_in_changes_between_members_as_percent_of_their_mean_size": 5.2}, "LAK against r²SCAN": {"on_each_member's_sign": {"agree": 7, "disagree": 0}, "on_each_pair's_order": {"agree": 16, "disagree": 0, "too_close_to_tell": 5}, "mean_difference": 0.00471, "mean_absolute_difference_as_percent_of_the_mean_size": 0.6, "mean_absolute_difference_in_changes_between_members_as_percent_of_their_mean_size": 7.0}}}]}